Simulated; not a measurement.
{"formula": "LuFeO3", "space_group": "Pnma", "property": "relaxed structure and ground state", "method": {"name": "r²SCAN0", "program": "dft", "in_general": "The crystal is relaxed with density functional theory in a plane-wave PAW code, using r²SCAN0, a hybrid of r²SCAN with a quarter of exact exchange, with spin. DFT starts from a learned potential's guess (PET-MAD or PET-OMat) where that lies near the starting structure, and from the starting structure too where the guess goes far. A few collinear magnetic orders are tried wherever a moment survives, and the relaxation keeps the starting symmetry unless such an order lowers it. All this is at 0 K, for perfectly ordered crystals, without zero-point energy, spin–orbit coupling, a Hubbard U or long-range dispersion forces. Here r²SCAN relaxes each crystal first and searches its magnetic orders. r²SCAN0 then relaxes it again on a coarser k-mesh, and its energy is corrected to the usual mesh by the change that r²SCAN shows between the two. In HSE06, where we tested it, that leaves an error of about 2 meV per atom in an insulator, and up to 20 in a metal. Where both functionals give a crystal no moments and a gap of over 0.15 eV, and r²SCAN shows that the coarser mesh displaces its structure, that is corrected in the same way."}, "structure": {"cell": {"a": 5.523, "b": 7.539, "c": 5.188}, "sites": [["Lu", "4c", 0.0708, 0.25, 0.479], ["Fe", "4a", 0, 0, 0], ["O", "4c", 0.4538, 0.25, 0.6209], ["O", "8d", 0.1939, 0.5618, 0.6904]], "relaxed_in": "r²SCAN0", "starting_structure": "a measured one from the Crystallography Open Database", "before_relaxation": {"space_group": "Pnma", "cell": {"a": 5.547, "b": 7.565, "c": 5.213}, "sites": [["Lu", "4c", 0.0715, 0.25, 0.48], ["Fe", "4a", 0, 0, 0], ["O", "4c", 0.4539, 0.25, 0.6199], ["O", "8d", 0.1929, 0.5621, 0.6893]]}}, "values": {"volume_Å3_per_atom": 10.8, "density_g_per_cm3": 8.57, "formation_energy_eV_per_atom": -3.005, "band_gap_eV": 5.21, "least_direct_gap_eV": 5.21, "magnetic_order": "antiferromagnetic", "net_spin_moment_μB_per_formula_unit": 0.0, "largest_atomic_spin_moment_μB": 4.06}, "measured": ["Measured at an unlisted temperature: a = 5.547 Å, b = 7.565 Å and c = 5.213 Å (Marezio et al., Acta Crystallographica B 26, 2008, 1970; COD 2107090). The relaxed volume is 1.2% smaller. In the measured cell, the relaxed fractional coordinates put every atom within 0.01 Å of its measured place."], "notes_on_the_results": {"notes": ["Relaxed LuFeO₃: space group Pnma, 20 atoms in the primitive cell, 10.80 Å³ per atom, 8.57 g/cm³", "Neighbours: Lu has 8 O at 2.17 to 2.68 Å [1 more O at 3.18 Å]. Fe has 6 O (2 at 1.99, 2 at 2.00 and 2 at 2.01 Å) [FeO₆ octahedron]. O1 has 2 Fe at 2.00 Å and 2 Lu at 2.17 and 2.24 Å. O2 has 2 Fe at 1.99 and 2.01 Å (143° apart) and 3 Lu (1 at 2.22, 1 at 2.44 and 1 at 2.68 Å). The shortest Lu–Fe distance is 3.03 Å, Lu–Lu 3.64 Å and Fe–Fe 3.77 Å.", "Formation energy: −3.005 eV per atom, from hcp Lu (space group P6_3/mmc, ferromagnetic in the lowest state that our search found in r²SCAN0, unlike the real metal), ferromagnetic bcc Fe (space group Im-3m) and O₂ molecules.", "Magnetism: antiferromagnetic, with no net moment. Spins are opposed in all of the Fe–Fe pairs at 3.77 Å and in all at 3.79 Å. The spins form alternating (110) layers, 2.2 Å apart. The pairs that O bridges at over 140° are Fe–O–Fe at 3.77 Å (140°) and 3.79 Å (143°), all opposed. The moments within atomic spheres, whose radii are about 0.4 of each atom's shortest bond and so grow with it, are Fe ±4.06 μB. r²SCAN searched the magnetic orders from 18 collinear starts, and its best with opposed spins was then relaxed in r²SCAN0, as were parallel spins. In r²SCAN0 it lies 153 meV per Fe below them. In r²SCAN itself, the best order with opposed spins lies 270 meV per Fe below parallel spins.", "r²SCAN had relaxed the crystal to 10.89 Å³ per atom.", "Band gap (r²SCAN0): 5.21 eV, direct, at the zone-boundary point k = (0, 0.5, 0.5). On this structure r²SCAN's gap is 1.67 eV, and direct. Here k is in the reciprocal axes of the conventional cell."]}, "run_times": {"this_calculation": ["r²SCAN single point, 7 runs (20 atoms): from 10 s (24 k-points, spin-polarised) to 25 s (72 k-points, spin-polarised, light settings) on 4 vCPUs, summing to 1.8 min.", "r²SCAN single point, 21 runs (spin-polarised): from 7 s (20 atoms, 72 k-points, light settings) to 52 s (40 atoms, 36 k-points, light settings) on 16 vCPUs, summing to 6.8 min.", "r²SCAN relaxation, 2 runs (20 atoms, spin-polarised): 10 s (54 k-points, 5 steps) and 11 s (90 k-points, 6 steps) on 16 vCPUs (AMD EPYC).", "r²SCAN0 single point, 2 runs (20 atoms, 24 k-points, spin-polarised): 45 to 50 s each on 16 vCPUs (AMD EPYC).", "PBEsol+U single point, 2 runs (20 atoms, 18 k-points, spin-polarised): 16 s each on 4 vCPUs (Intel Xeon).", "r²SCAN0 single point, 2 runs (20 atoms, 24 k-points, spin-polarised): 3.9 to 4.5 min each on 16 vCPUs (Intel Xeon).", "r²SCAN0 relaxation, 2 runs (20 atoms, 24 k-points, spin-polarised, 5 steps): 93 s to 2.1 min each on 16 vCPUs (AMD EPYC).", "r²SCAN single point with band energies, 2 runs (20 atoms, 200 k-points, spin-polarised): 15 s (bands at 10 k-points) and 25 s (bands at 102 k-points) on 16 vCPUs (AMD EPYC).", "r²SCAN0 single point with band energies (20 atoms, 32 k-points, bands at 1 k-point, spin-polarised): 52 s on 16 vCPUs (AMD EPYC).", "Together these used 6.1 vCPU-hours."]}}